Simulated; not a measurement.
{"formula": "CaB6O10", "space_group": "P2_1/c", "property": "band gap", "method": {"name": "HSE06, without phonons or spin–orbit coupling, but for the values that name the coupling", "program": "dft"}, "notes": ["HSE06's band edges were sought on its k-mesh, at points where the ground state's bands lie at or near their edges, and where its own levels pointed to a narrower gap. So a place that symmetry doesn't fix is usually taken from those bands, and is only rough.", "Coordinates of k are in the reciprocal axes of the conventional cell."], "structure": {"cell": {"a": 9.81, "b": 8.715, "c": 9.094, "beta": 116.8}, "sites": [["Ca", "4e", 0.2208, 0.1155, 0.4611], ["B", "4e", 0.0824, 0.0254, 0.7641], ["B", "4e", 0.0815, 0.735, 0.3776], ["B", "4e", 0.2167, 0.53, 0.5624], ["B", "4e", 0.3251, 0.5542, 0.2532], ["B", "4e", 0.4433, 0.1199, 0.2808], ["B", "4e", 0.4981, 0.2277, 0.0596], ["O", "4e", 0.0237, 0.6331, 0.2495], ["O", "4e", 0.0509, 0.6124, 0.8504], ["O", "4e", 0.1547, 0.0768, 0.9362], ["O", "4e", 0.169, 0.6822, 0.5344], ["O", "4e", 0.1961, 0.033, 0.6982], ["O", "4e", 0.3189, 0.0064, 0.219], ["O", "4e", 0.3741, 0.6382, 0.3966], ["O", "4e", 0.4048, 0.549, 0.1632], ["O", "4e", 0.4216, 0.2308, 0.1531], ["O", "4e", 0.4302, 0.1902, 0.4192]], "relaxed_in": "r²SCAN", "starting_structure": "a calculated one from the Materials Project"}, "values": {"band_gap_eV": 7.69, "gap_type": "indirect, but nearly direct", "valence_top_at": "near k = (0.32, 0, −0.11)", "conduction_bottom_at": "Γ", "least_direct_gap_eV": 7.7, "least_direct_gap_at": "Γ", "band_gap_with_spin_orbit_eV": 7.69}, "ground_state": {"method": "r²SCAN", "program": "dft", "energy_above_hull_meV_per_atom": 0, "band_gap_eV": 6.48, "magnetic_order": "none"}, "notes_on_the_results": {"notes": ["At their nearest, the two edges' k-points lie 0.21 Å⁻¹ apart.", "Spin–orbit coupling doesn't change the gap in r²SCAN on this structure, and so is taken not to change HSE06's."], "on_the_method": {"known_error": "In our tests on 19 crystals other than halides to which it gave over 6 eV, HSE06 missed the measured gap, mostly an edge of absorption, by 0.65 eV on average, and was usually too narrow."}}, "run_times": {"this_property": ["HSE06 single point with band energies (68 atoms, 8 k-points, bands at 5 k-points): 45 s on 32 vCPUs (AMD EPYC).", "r²SCAN+SOC single point with band energies (68 atoms, 16 k-points, with a search for the band edges over many further k-points): 60 s on 16 vCPUs (AMD EPYC).", "Together these used 40 vCPU-minutes.", "Of these, the runs added for a study of the band edges with spin–orbit coupling (methods run: r²SCAN+SOC) used 16 vCPU-minutes.", "A calculation may also rest on runs that weren't added for it."]}}